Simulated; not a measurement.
{"formula": "MgNi6Ge6", "space_group": "P6/mmm", "property": "Raman spectrum", "method": {"name": "harmonic modes at Γ, from force constants by perturbation theory in r²SCAN", "program": "The DFT code, with our own scripts for the modes and their symmetries", "known_error": "In our tests on 8 metals, half of 23 measured Raman lines were met within 2.1%, but three were 13 to 15% off; none of those crystals had an imaginary mode at Γ."}, "notes": ["Only a few kinds of bond are examined in naming a mode's motion, so it may also stretch others.", "The lines' areas aren't calculated.", "The k-points can move a metal's low modes far: in our tests a denser mesh raised one by half in one metal, and made a large imaginary one real in another."], "caution": "Some of these results are doubtful; see the notes after them.", "values": {"lines_allowed_by_symmetry": 8, "strongest_line_cm-1": null, "strongest_line_percent_of_area": null, "strongest_line_efficiency_1e-9_per_cm_per_sr": null, "total_efficiency_1e-9_per_cm_per_sr": null, "lines": [{"frequency_cm-1": 84, "symmetry": "E2g", "kinetic_energy_and_motion": "Ni 58%, Ge 42%; stretches Ge–Ge"}, {"frequency_cm-1": 102, "symmetry": "E1g", "kinetic_energy_and_motion": "Ni 56%, Ge 44%"}, {"frequency_cm-1": 139, "symmetry": "E1g", "kinetic_energy_and_motion": "Ge 56%, Ni 44%; stretches Ni–Ge"}, {"frequency_cm-1": 176, "symmetry": "E2g", "kinetic_energy_and_motion": "Ge 99%; stretches Ge–Ge"}, {"frequency_cm-1": 196, "symmetry": "A1g", "kinetic_energy_and_motion": "Ni 98%; stretches Ni–Ge"}, {"frequency_cm-1": 215, "symmetry": "E2g", "kinetic_energy_and_motion": "Ge 59%, Ni 41%; stretches Ni–Ge"}, {"frequency_cm-1": 242, "symmetry": "E1g", "kinetic_energy_and_motion": "Ni 100%"}, {"frequency_cm-1": 265, "symmetry": "A1g", "kinetic_energy_and_motion": "Ge 98%; stretches Ge–Ge"}], "optical_modes_by_where_symmetry_allows_them": {"Raman": "2A1g + 3E1g + 3E2g", "infrared": "4A2u + 5E1u", "neither Raman nor infrared": "3B1g + B1u + B2g + B2u + E2u"}}, "structure": {"cell": {"a": 5.042, "c": 7.79}, "sites": [["Mg", "1a", 0, 0, 0], ["Ni", "6i", 0.5, 0, 0.2504], ["Ge", "2c", "1/3", "2/3", 0], ["Ge", "2d", "1/3", "2/3", 0.5], ["Ge", "2e", 0, 0, 0.3397]], "relaxed_in": "r²SCAN", "starting_structure": "a calculated one from the Materials Project"}, "ground_state": {"method": "r²SCAN", "program": "dft", "energy_above_hull_meV_per_atom": 74, "magnetic_order": "none"}, "notes_on_the_results": {"notes": ["In r²SCAN the crystal has no gap, so any laser would be in resonance.", "An imaginary frequency means that in r²SCAN the crystal would distort along that vibration. Moving the atoms along the vibration at 81i cm⁻¹ would lower the space group to P-31m.", "An imaginary mode, B2g at 81i cm⁻¹, isn't Raman-active, and so isn't among the lines.", "Its harmonic spectrum, by frozen waves, has a mode of 82i cm⁻¹ at Γ, so the crystal may distort at 0 K, and all of this is for the undistorted structure."]}, "run_times": {"this_property": ["r²SCAN DFPT Γ-point phonons with their ground state (13 atoms, 700 k-points): 44 min on 16 vCPUs (AMD EPYC)."]}}